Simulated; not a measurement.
{"formula": "CsAgAlF6", "space_group": "Pnma", "property": "orbital make-up of the electronic states", "method": {"name": "r²SCAN, with Löwdin's projections of the states", "program": "our DFT code", "known_error": "In our tests on 61 crystals, our DFT code and VASP agreed within 0.05 eV on a centre and 1 point on a share nine times in ten, but another choice of orbitals often changes a share by 10 to 60% of itself, and typically moves a centre by 0.1 eV, or by 0.3 for an early metal's d and 0.7 for a metal's p."}, "notes": ["Our DFT code projects the states on free atoms' orbitals, made orthogonal by Löwdin's method, and our own script averages over energy, so counts and shares are approximate.", "A shell's centre is the mean energy of the middle 80% of its filled states, over all its element's atoms, and its marks are the means around their 10% and 90% points. Its count includes its share of the bonds, so a formally empty shell has one too.", "What a shell has below the lowest energy that is counted, as in the 2s bands of N, O and F, is left out, so its count can be short.", "Energies are from the valence-band top, and states are counted down to −12 eV, or −17 for Cs 5p. A shell may have gaps between its marks, so its centre is a mean and needn't be a level. Weight in a distant band can pull a mark far out, and the centre too.", "The shares of the highest filled and the lowest empty state are means over any states that are degenerate with them. Those within 0.3 eV can differ, since a flatter band nearby can outweigh that state.", "The rest of the states lies in shells that aren't named, such as most elements' outer s, or in no orbital, as between the atoms. Most metals' empty p shells aren't projected on, so their neighbours' counts and shares take in part of that weight.", "The empty d shell of Cs isn't projected on, so the other atoms' shares take in part of that weight.", "These states are calculated without spin–orbit coupling, which would split Cs 5p.", "The remaining notes are on the crystal's structure and ground state.", "r²SCAN can choose the wrong magnetic order, or give one to a crystal that really has none."], "caution": "The crystal's structure or ground state is in some doubt; see the notes after the results.", "values": {"filled_shells": {"Cs 5p": {"electrons_per_atom": 5.9, "centre_eV": -5.34, "lower_mark_eV": -5.7, "upper_mark_eV": -3.8}, "Ag 4d": {"electrons_per_atom": 9.3, "centre_eV": -2.23, "lower_mark_eV": -4.7, "upper_mark_eV": -0.4}, "Al 3p": {"electrons_per_atom": 0.5, "centre_eV": -4.43, "lower_mark_eV": -5.9, "upper_mark_eV": -2.5}, "F 2p": {"electrons_per_atom": 5.7, "centre_eV": -2.99, "lower_mark_eV": -5.2, "upper_mark_eV": -1.3}}, "shares_within_0.3_eV_of_the_valence_band_top_percent": {"Ag 4d": 56, "F 2p": 42, "the rest": 2}, "shares_within_0.3_eV_of_the_conduction_band_bottom_percent": {"Ag 4d": 61, "F 2p": 35, "the rest": 3}, "shares_of_the_highest_filled_state_percent": {"Ag 4d": 55, "F 2p": 43, "the rest": 1}, "shares_of_the_lowest_empty_state_percent": {"Ag 4d": 63, "F 2p": 33, "the rest": 4}}, "structure": {"cell": {"a": 7.346, "b": 7.231, "c": 10.349}, "sites": [["Cs", "4c", 0.0271, 0.25, 0.3701], ["Ag", "4c", 0.2062, 0.25, 0.7453], ["Al", "4a", 0, 0, 0], ["F", "4c", 0.0457, 0.25, 0.0034], ["F", "4c", 0.4526, 0.25, 0.8384], ["F", "8d", 0.1237, 0.516, 0.8501], ["F", "8d", 0.2083, 0.5376, 0.0872]], "relaxed_in": "r²SCAN", "starting_structure": "a measured one from the Crystallography Open Database"}, "ground_state": {"method": "r²SCAN", "program": "our DFT code", "energy_above_hull_meV_per_atom": 0, "magnetic_order": "antiferromagnetic"}, "notes_on_the_results": {"notes": ["The highest energy at which Cs 5p holds most of the states is −5.24 eV, with no empty range between that and the next filled states.", "The remaining notes are on the crystal's structure and ground state.", "Without a U, the gap in r²SCAN of a compound with moments on an open d shell can be several times too narrow."]}, "run_times": {"this_property": ["Our DFT code, r²SCAN single point with density of states (36 atoms, 48 k-points, 384-point k-mesh for the density of states, spin-polarised): 6.0 min on 16 vCPUs (AMD EPYC)."]}}